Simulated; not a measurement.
{"material": "amorphous SiO₂/largely crystalline HfO₂ with an oxide layer of 75% Nb and 25% Be", "family": "dipole layers between amorphous silica and largely crystalline hafnia", "design": {"dopant": "Nb", "codopant": "Be", "share": 25}, "added_cations_1e14_per_cm2": {"Be": 1.81, "Nb": 5.44}, "method": "Learned potentials made this structure. NEP89 quenched the two films, and PET-MAD relaxed them, and then, with every mass set to 25 u, melted the middle of the stack at 5000 K, held it at 3200 K for 4.5 ps, cooled it to 1400 K in 9 ps and then to 100 K, and relaxed it. r²SCAN at 500 eV (PAW, Γ point, dipole correction) then relaxed it for up to 12 steps, towards 0.12 eV/Å. Atoms tagged 0 stayed where the potentials put them, and those tagged 2 moved as one body. The undoped stacks' and crystalline oxides' values were calculated beforehand in the DFT code, with the same PAW files. A threshold shift is the vacuum step of a blank, which is the same stack with a layer of HfO₂, less this stack's.", "check_against_measurements": "This method missed its check: for six elements, differences between mean shifts were 0.32 V off, where 0.25 was allowed and predicting no change gives 0.44. That supports a large change's direction, and not its size. The other quantities are unchecked. No measured shift was compared for Be. No measured shift was compared for Nb.", "limits": "There is no silicon channel, gate metal or fixed charge, and the layer was put at the interface by hand. The potentials have no explicit long-range electrostatics. PET-MAD's energies favour large dipoles more than r²SCAN's do, so it probably exaggerates differences between layers. The slab's free faces can set its gap. The melt's height is fixed by an assumed volume for each oxide, which the added thickness mostly repeats.", "note": "This is one small glass. Its step scatters from glass to glass by 0.6 to 1.2 V, depending on the layer, so only the mean of many is a prediction. A state's shares are as the DFT code divides it among the atoms, and another division would give other shares.", "zero_of_the_shifts": "The blank only adds HfO₂ to HfO₂, which should shift nothing, yet its vacuum step lies 0.26 ± 0.05 V from that of the stack with no layer, for an unknown cause. So the zero of these shifts is unsure by about that much, and those from the blank were mostly more negative than the measured ones. This layer's mean shift is negative from the blank and positive from the stack with no layer, so the calculation doesn't show which way it moves a threshold.", "threshold_shift_of_all_cells_V": {"mean": -0.161, "standard_error": 0.064, "cells": 128, "mean_from_the_stack_with_no_layer": 0.104}, "r2SCAN": {"vacuum_step_hafnia_less_silica_eV": -1.286, "slab_gap_eV": 2.949, "highest_filled_state_shares": {"O": 0.96, "Si": 0.0, "Hf": 0.04, "Nb": 0.0, "Be": 0.0}, "lowest_empty_state_shares": {"O": 0.32, "Si": 0.01, "Hf": 0.02, "Nb": 0.65, "Be": 0.0}, "threshold_shift_V": -0.394, "largest_force_left_eV_per_angstrom": 0.101, "dopants": {"Be": {"effective_coordination_number": 3.81, "oxygen_bond_angstrom": 1.638, "share_of_its_oxygens_on_Si": 0.12, "share_of_its_oxygens_on_Hf": 0.88}, "Nb": {"effective_coordination_number": 4.83, "oxygen_bond_angstrom": 1.929, "share_of_its_oxygens_on_Si": 0.28, "share_of_its_oxygens_on_Hf": 0.6}}, "Si_O_Si_bridges": 43, "oxygens_on_one_Si": 10, "O_O_bonds": 0}, "structure_from_the_learned_potentials": {"cell_angstrom": [10.5, 10.5, 29.0], "elements": "O O Si O O Si O Si Si O O O Si O O O O O O O O O O Si O O O O O Si Si O Si Si O O O O Si O O O O Si Si O Si Si Si O O Si Si O Si O O O Si O O O Si O Si O O Si O O O Si O O Hf O O O Hf O Hf O O O O O O Hf O O Hf O O O O O Hf O Hf O Hf O Hf O Hf Hf O Hf Hf Hf O Hf O O Hf O O Hf O Hf O Hf O O O O O O O O Hf Hf O Hf O O O O Hf O Hf O O O O Nb O O O O Nb O O Nb Nb Be Nb O O O Be O Nb O O O O O O", "tags": "1011100100000111101111000110011001011110001000101000001011010010000110101212212112111221121111211222112222122221212121221122122111121112222112121111111111111111111111111", "positions_angstrom": [[6.868, 7.045, 11.385], [4.267, 9.809, 8.678], [2.402, 2.719, 10.39], [9.785, 3.107, 13.301], [1.143, 2.793, 11.424], [1.011, 0.326, 6.631], [6.202, 9.382, 6.758], [7.803, 0.326, 11.951], [4.406, 6.244, 7.1], [1.91, 1.123, 5.529], [3.037, 5.492, 7.49], [6.726, 3.792, 5.07], [10.164, 8.204, 6.518], [1.061, 6.947, 10.082], [9.247, 0.471, 12.654], [0.106, 8.808, 12.02], [9.165, 3.833, 10.901], [7.624, 4.59, 7.488], [2.268, 9.197, 10.401], [6.776, 0.19, 13.224], [4.213, 3.166, 13.71], [2.64, 1.209, 9.874], [8.337, 10.475, 7.748], [10.288, 6.881, 9.06], [7.386, 8.302, 8.797], [1.999, 3.825, 9.251], [7.775, 9.484, 11.047], [5.408, 3.419, 7.352], [9.9, 5.67, 8.054], [1.35, 8.114, 11.218], [6.67, 5.989, 12.638], [10.489, 1.35, 7.336], [3.357, 1.663, 6.056], [1.853, 5.814, 12.968], [8.288, 2.269, 6.416], [0.499, 5.204, 12.318], [3.133, 5.137, 12.329], [2.241, 2.289, 15.282], [7.757, 7.986, 10.365], [9.252, 4.658, 5.566], [2.946, 2.609, 7.337], [0.332, 9.541, 5.905], [2.059, 7.376, 12.522], [2.288, 4.052, 7.665], [7.985, 3.82, 6.098], [8.599, 2.178, 9.052], [7.965, 2.932, 10.299], [4.647, 9.438, 7.137], [2.763, 10.233, 9.238], [0.233, 6.815, 5.883], [1.908, 10.267, 7.855], [6.268, 4.406, 8.341], [8.918, 1.454, 7.655], [4.84, 5.424, 5.734], [3.709, 2.058, 14.772], [10.433, 8.205, 8.132], [1.894, 5.464, 14.579], [6.687, 3.822, 9.786], [7.622, 9.087, 7.412], [9.094, 7.109, 10.153], [4.16, 0.255, 6.284], [5.475, 5.844, 8.308], [10.408, 3.719, 11.961], [4.175, 7.852, 6.89], [10.364, 5.351, 6.521], [8.543, 8.26, 6.359], [1.026, 4.237, 6.664], [4.258, 4.015, 12.329], [5.655, 4.798, 12.182], [4.233, 2.712, 5.14], [7.417, 1.741, 11.262], [5.255, 3.833, 5.755], [7.939, 8.263, 19.807], [6.683, 0.788, 23.87], [2.716, 10.384, 18.384], [6.686, 4.288, 23.88], [1.432, 0.786, 23.87], [7.325, 1.159, 16.649], [2.728, 9.529, 23.501], [9.356, 2.485, 18.406], [4.824, 6.176, 19.108], [9.453, 2.536, 22.111], [10.306, 0.984, 20.258], [4.032, 8.095, 14.794], [1.702, 10.302, 13.582], [9.125, 7.788, 23.922], [6.731, 6.035, 21.918], [8.282, 2.314, 20.106], [4.59, 9.753, 18.596], [6.728, 9.538, 21.913], [0.865, 2.58, 19.139], [2.852, 1.816, 19.216], [10.35, 3.302, 15.834], [2.856, 6.285, 19.179], [6.732, 2.544, 21.916], [0.872, 1.333, 17.474], [6.265, 9.568, 19.741], [1.48, 6.032, 21.918], [2.73, 2.532, 23.504], [6.684, 7.789, 23.871], [9.308, 0.807, 17.128], [8.291, 4.226, 20.388], [7.979, 9.535, 23.496], [4.2, 9.531, 22.111], [0.066, 0.786, 22.396], [7.98, 2.534, 23.5], [2.769, 10.12, 16.435], [7.98, 6.035, 23.503], [2.729, 6.03, 23.506], [0.065, 7.785, 22.397], [3.873, 7.782, 23.928], [9.737, 9.404, 19.648], [3.878, 4.28, 23.93], [0.924, 8.377, 15.153], [5.314, 7.782, 22.4], [10.317, 7.436, 20.224], [4.202, 6.032, 22.117], [8.612, 3.992, 14.596], [1.432, 7.782, 23.873], [0.069, 4.285, 22.401], [4.943, 4.419, 20.304], [0.972, 5.989, 19.143], [9.124, 0.782, 23.921], [9.451, 9.536, 22.105], [8.021, 0.232, 19.349], [3.872, 0.777, 23.924], [1.482, 2.542, 21.917], [7.602, 7.156, 16.412], [4.82, 3.75, 17.764], [1.233, 9.39, 19.07], [9.651, 7.617, 16.281], [5.319, 4.284, 22.404], [5.338, 7.74, 20.243], [4.711, 2.634, 19.561], [9.221, 6.132, 18.2], [4.205, 2.535, 22.117], [1.478, 9.533, 21.914], [9.128, 4.283, 23.924], [5.314, 0.782, 22.398], [6.808, 5.857, 18.731], [8.302, 6.207, 20.04], [1.435, 4.285, 23.878], [9.51, 9.328, 17.561], [9.452, 6.035, 22.114], [0.431, 4.304, 20.187], [2.572, 9.223, 14.87], [10.207, 0.713, 15.322], [4.979, 6.843, 17.083], [6.667, 2.538, 18.788], [6.167, 9.518, 15.707], [0.861, 4.916, 16.092], [6.092, 6.762, 13.974], [7.086, 2.618, 14.77], [6.374, 3.039, 16.939], [10.295, 9.802, 13.694], [0.844, 1.87, 15.832], [5.805, 7.618, 15.643], [5.461, 0.895, 20.36], [3.845, 3.07, 11.079], [4.269, 0.57, 14.269], [7.75, 5.864, 17.459], [9.059, 8.76, 14.647], [6.193, 0.724, 14.909], [7.496, 4.481, 16.538], [7.973, 5.242, 13.214], [9.728, 5.705, 15.382], [0.894, 6.599, 17.095], [4.919, 2.035, 15.957], [1.383, 4.192, 17.839]]}, "structure_after_r2SCAN": {"cell_angstrom": [10.5, 10.5, 29.0], "elements": "O O Si O O Si O Si Si O O O Si O O O O O O O O O O Si O O O O O Si Si O Si Si O O O O Si O O O O Si Si O Si Si Si O O Si Si O Si O O O Si O O O Si O Si O O Si O O O Si O O Hf O O O Hf O Hf O O O O O O Hf O O Hf O O O O O Hf O Hf O Hf O Hf O Hf Hf O Hf Hf Hf O Hf O O Hf O O Hf O Hf O Hf O O O O O O O O Hf Hf O Hf O O O O Hf O Hf O O O O Nb O O O O Nb O O Nb Nb Be Nb O O O Be O Nb O O O O O O", "tags": "1011100100000111101111000110011001011110001000101000001011010010000110101212212112111221121111211222112222122221212121221122122111121112222112121111111111111111111111111", "positions_angstrom": [[6.842, 7.164, 11.345], [4.267, 9.809, 8.678], [2.445, 2.725, 10.353], [9.786, 3.159, 13.192], [1.226, 2.797, 11.424], [1.011, 0.326, 6.631], [6.202, 9.382, 6.758], [7.904, 0.422, 11.847], [4.406, 6.244, 7.1], [1.91, 1.123, 5.529], [3.037, 5.492, 7.49], [6.726, 3.792, 5.07], [10.164, 8.204, 6.518], [1.085, 6.928, 10.043], [9.409, 0.6, 12.383], [0.134, 8.826, 11.906], [9.269, 3.878, 10.794], [7.624, 4.59, 7.488], [2.302, 9.19, 10.347], [6.973, 0.275, 13.18], [4.322, 3.265, 13.558], [2.652, 1.212, 9.854], [8.337, 10.475, 7.748], [10.288, 6.881, 9.06], [7.386, 8.302, 8.797], [1.99, 3.833, 9.242], [7.822, 9.569, 10.972], [5.408, 3.419, 7.352], [9.9, 5.67, 8.054], [1.378, 8.122, 11.142], [6.724, 6.026, 12.514], [10.489, 1.35, 7.336], [3.357, 1.663, 6.056], [1.985, 5.85, 12.828], [8.288, 2.269, 6.416], [0.612, 5.213, 12.255], [3.25, 5.212, 12.123], [2.328, 2.379, 15.036], [7.788, 8.049, 10.348], [9.252, 4.658, 5.566], [2.946, 2.609, 7.337], [0.332, 9.541, 5.905], [2.13, 7.426, 12.432], [2.288, 4.052, 7.665], [7.985, 3.82, 6.098], [8.599, 2.178, 9.052], [8.015, 3.0, 10.272], [4.647, 9.438, 7.137], [2.776, 10.244, 9.219], [0.233, 6.815, 5.883], [1.908, 10.267, 7.855], [6.268, 4.406, 8.341], [8.918, 1.454, 7.655], [4.84, 5.424, 5.734], [3.804, 2.131, 14.579], [10.433, 8.205, 8.132], [2.105, 5.547, 14.433], [6.725, 3.867, 9.776], [7.622, 9.087, 7.412], [9.107, 7.133, 10.157], [4.16, 0.255, 6.284], [5.475, 5.844, 8.308], [10.482, 3.746, 11.886], [4.175, 7.852, 6.89], [10.364, 5.351, 6.521], [8.543, 8.26, 6.359], [1.026, 4.237, 6.664], [4.36, 4.069, 12.161], [5.768, 4.817, 12.01], [4.233, 2.712, 5.14], [7.426, 1.843, 11.244], [5.255, 3.833, 5.755], [8.065, 8.54, 19.571], [6.794, 1.066, 23.561], [2.816, 10.641, 18.066], [6.797, 4.565, 23.571], [1.542, 1.063, 23.561], [7.448, 1.328, 16.385], [2.838, 9.806, 23.192], [9.5, 2.741, 18.153], [4.933, 6.441, 18.904], [9.564, 2.813, 21.802], [10.456, 1.219, 19.977], [4.186, 8.274, 14.488], [1.808, 10.42, 13.31], [9.235, 8.065, 23.613], [6.842, 6.312, 21.609], [8.364, 2.606, 19.801], [4.722, 10.067, 18.282], [6.838, 9.815, 21.604], [0.997, 2.811, 18.919], [2.978, 2.06, 18.939], [10.466, 3.485, 15.644], [2.973, 6.56, 18.937], [6.843, 2.822, 21.607], [1.006, 1.529, 17.249], [6.4, 9.858, 19.42], [1.59, 6.309, 21.609], [2.84, 2.809, 23.195], [6.794, 8.066, 23.562], [9.411, 1.024, 16.918], [8.383, 4.503, 20.079], [8.09, 9.812, 23.188], [4.31, 9.808, 21.802], [0.176, 1.063, 22.088], [8.091, 2.811, 23.192], [2.853, 10.228, 16.144], [8.091, 6.312, 23.194], [2.839, 6.307, 23.197], [0.176, 8.062, 22.088], [3.984, 8.059, 23.619], [9.893, 9.656, 19.375], [3.988, 4.558, 23.621], [1.009, 8.521, 14.904], [5.424, 8.06, 22.091], [10.451, 7.695, 19.931], [4.313, 6.31, 21.808], [8.707, 4.19, 14.452], [1.542, 8.059, 23.564], [0.179, 4.563, 22.092], [5.042, 4.655, 20.0], [1.106, 6.245, 18.906], [9.235, 1.06, 23.612], [9.562, 9.813, 21.796], [8.194, 0.491, 18.977], [3.983, 1.054, 23.615], [1.593, 2.819, 21.608], [7.67, 7.357, 16.152], [4.917, 3.979, 17.431], [1.383, 9.623, 18.791], [9.747, 7.807, 16.063], [5.43, 4.562, 22.095], [5.443, 8.053, 19.948], [4.83, 2.882, 19.227], [9.307, 6.425, 17.906], [4.315, 2.812, 21.808], [1.589, 9.81, 21.605], [9.238, 4.56, 23.615], [5.424, 1.06, 22.089], [6.901, 6.147, 18.484], [8.416, 6.497, 19.759], [1.546, 4.562, 23.57], [9.652, 9.526, 17.304], [9.563, 6.312, 21.805], [0.528, 4.558, 19.924], [2.67, 9.332, 14.58], [10.325, 0.875, 15.103], [4.999, 6.983, 16.859], [6.782, 2.77, 18.474], [6.217, 9.623, 15.584], [0.981, 5.098, 15.899], [6.082, 6.633, 13.896], [7.084, 2.918, 14.647], [6.469, 3.268, 16.621], [10.392, 9.95, 13.507], [0.939, 2.028, 15.605], [5.852, 7.7, 15.431], [5.62, 1.17, 20.058], [3.923, 3.088, 10.95], [4.366, 0.661, 14.044], [7.844, 6.104, 17.221], [9.124, 8.946, 14.443], [6.255, 0.784, 14.802], [7.65, 4.704, 16.37], [8.102, 5.385, 13.015], [9.862, 5.893, 15.157], [1.017, 6.809, 16.866], [4.972, 2.094, 15.8], [1.524, 4.414, 17.622]]}, "run_times": ["melt and quench of 2 cells with the learned potential PET-MAD, 64 runs (169 atoms): 3,645 to 6,798 s each on 4 vCPUs (AMD EPYC).", "r²SCAN relaxation, 128 runs (169 atoms): 113 to 1,267 s each on 16 vCPUs (AMD EPYC, Intel Xeon).", "HSE06 single point, 4 runs (169 atoms): 490 to 841 s each on 16 vCPUs (AMD EPYC, Intel Xeon)."]}